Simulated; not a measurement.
{"formula": "Sc5HfPd4", "space_group": "P4/mmm", "property": "orbital make-up of the electronic states", "method": {"name": "r²SCAN, with Löwdin's projections of the states", "program": "our DFT code", "known_error": "In our tests on 61 crystals, our DFT code and VASP agreed within 0.05 eV on a centre and 1 point on a share nine times in ten, but another choice of orbitals often changes a share by 10 to 60% of itself, and typically moves a centre by 0.1 eV, or by 0.3 for an early metal's d and 0.7 for a metal's p."}, "notes": ["Our DFT code projects the states on free atoms' orbitals, made orthogonal by Löwdin's method, and our own script averages over energy, so counts and shares are approximate.", "A shell's centre is the mean energy of the middle 80% of its filled states, over all its element's atoms, and its marks are the means around their 10% and 90% points. Its count includes its share of the bonds, so a formally empty shell has one too.", "Energies are from the Fermi level, and states are counted down to −12 eV, or −17 for Sc 3d and Hf 5d. A shell may have gaps between its marks, so its centre is a mean and needn't be a level. Weight in a distant band can pull a mark far out, and the centre too.", "Densities of states are of both spins, and are converged to about 5%, except beside narrow peaks and in dips. Those at the Fermi level are averaged over about 0.1 eV, so beside a steep edge they take in its tail.", "The rest of the states lies in shells that aren't named, such as most elements' outer s, or in no orbital, as between the atoms. Most metals' empty p shells aren't projected on, so their neighbours' counts and shares take in part of that weight.", "The d shell of Sc is wide enough to take in part of the neighbours' states, so its weight in the filled states and at the Fermi level can be too high.", "These states are calculated without spin–orbit coupling, which would split Hf 5d."], "structure": {"cell": {"a": 3.28, "c": 17.578}, "sites": [["Sc", "1a", 0, 0, 0], ["Sc", "2g", 0, 0, 0.1889], ["Sc", "2g", 0, 0, 0.3764], ["Hf", "1d", 0.5, 0.5, 0.5], ["Pd", "2h", 0.5, 0.5, 0.0949], ["Pd", "2h", 0.5, 0.5, 0.2808]], "relaxed_in": "r²SCAN", "starting_structure": "a calculated one from the Alexandria database"}, "values": {"filled_shells": {"Sc 3d": {"electrons_per_atom": 1.8, "centre_eV": -2.12, "lower_mark_eV": -4.4, "upper_mark_eV": -0.3}, "Hf 5d": {"electrons_per_atom": 3.2, "centre_eV": -1.06, "lower_mark_eV": -2.7, "upper_mark_eV": -0.3}, "Pd 4d": {"electrons_per_atom": 9.3, "centre_eV": -3.71, "lower_mark_eV": -4.6, "upper_mark_eV": -2.6}}, "states_at_the_fermi_level_per_eV_per_atom": 0.71, "mean_states_per_eV_per_atom_in_ranges_from_the_fermi_level": {"−1.5 to 0 eV": 0.65, "−0.3 to 0 eV": 0.65, "0 to 0.3 eV": 0.81, "0 to 1.5 eV": 1.09}, "shares_at_the_fermi_level_percent": {"Sc 3d": 51, "Hf 5d": 16, "Pd 4d": 9, "the rest": 25}, "states_at_the_fermi_level_per_eV_per_atom_of_its_element": {"Sc 3d": 0.72, "Hf 5d": 1.1, "Pd 4d": 0.16}}, "ground_state": {"method": "r²SCAN", "program": "our DFT code", "energy_above_hull_meV_per_atom": 38, "magnetic_order": "none"}, "notes_on_the_results": {"notes": ["Within 1.5 eV of the Fermi level the density of states, per eV and atom and averaged over about 0.1 eV, is highest (1.51) at +1.15 eV. Within 1.5 eV of the Fermi level it is lowest (0.31) at −1.40 eV."]}, "run_times": {"this_property": ["Our DFT code, r²SCAN single point with density of states (10 atoms, 363 k-points, 1,600-point k-mesh for the density of states): 20 s on 16 vCPUs (AMD EPYC)."]}}